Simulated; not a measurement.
{"formula": "ZnCrAsO6", "space_group": "P4_2nm", "property": "band gap", "method": {"name": "HSE06, without phonons or spin–orbit coupling", "program": "dft", "known_error": "In our tests on 44 magnetic insulators of 3d metals, HSE06 missed the measured gap, mostly an edge of absorption, by 0.7 eV on average, and was usually too wide."}, "notes": ["The least direct gap is taken within one spin.", "HSE06 can hold up moments and open a false gap in a compound that is really a metal, as many with one d electron or a mixed valence are.", "The remaining notes are on the crystal's structure and ground state.", "r²SCAN+U can choose the wrong magnetic order, or give one to a crystal that really has none."], "structure": {"cell": {"a": 4.424, "c": 8.806}, "sites": [["Zn", "2a", 0, 0, 0], ["Cr", "2a", 0, 0, 0.3349], ["As", "2a", 0, 0, 0.6637], ["O", "4c", 0.1837, 0.1837, 0.4984], ["O", "4c", 0.2082, 0.2082, 0.8159], ["O", "4c", 0.2145, 0.2145, 0.1725]], "relaxed_in": "r²SCAN+U (U = 1 eV on Cr)", "starting_structure": "a calculated one from the Alexandria database"}, "values": {"band_gap_eV": 1.1, "gap_type": "indirect", "valence_top_at": "Γ", "conduction_bottom_at": "R", "least_direct_gap_eV": 1.25, "least_direct_gap_at": "Γ", "sizes_of_the_largest_moments_within_atomic_spheres_μB": {"Cr": 1.11, "O": 0.1}}, "ground_state": {"method": "r²SCAN+U", "program": "dft", "energy_above_hull_meV_per_atom": 147, "band_gap_eV": 0.16, "magnetic_order": "ferromagnetic"}, "notes_on_the_results": {"notes": ["Both edges belong to the majority spin."]}, "run_times": {"this_property": ["HSE06 single point with band energies, 2 runs (18 atoms, 75 k-points, spin-polarised): 58 s (bands at 11 k-points) and 70 s (bands at 5 k-points) on 16 vCPUs (AMD EPYC)."]}}